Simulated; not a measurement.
{"material": "amorphous SiO₂/largely crystalline HfO₂ with an oxide layer of 50% Nb and 50% Zr", "family": "dipole layers between amorphous silica and largely crystalline hafnia", "design": {"dopant": "Nb", "codopant": "Zr", "share": 50}, "added_cations_1e14_per_cm2": {"Nb": 3.63, "Zr": 3.63}, "method": "Learned potentials made this structure. NEP89 quenched the two films, and PET-MAD relaxed them, and then, with every mass set to 25 u, melted the middle of the stack at 5000 K, held it at 3200 K for 4.5 ps, cooled it to 1400 K in 9 ps and then to 100 K, and relaxed it. r²SCAN at 500 eV (PAW, Γ point, dipole correction) then relaxed it for up to 12 steps, towards 0.12 eV/Å. Atoms tagged 0 stayed where the potentials put them, and those tagged 2 moved as one body. The undoped stacks' and crystalline oxides' values were calculated beforehand in the DFT code, with the same PAW files. A threshold shift is the vacuum step of a blank, which is the same stack with a layer of HfO₂, less this stack's.", "check_against_measurements": "This method missed its check: for six elements, differences between mean shifts were 0.32 V off, where 0.25 was allowed and predicting no change gives 0.44. That supports a large change's direction, and not its size. The other quantities are unchecked. No measured shift was compared for Nb. No measured shift was compared for Zr.", "limits": "There is no silicon channel, gate metal or fixed charge, and the layer was put at the interface by hand. The potentials have no explicit long-range electrostatics. PET-MAD's energies favour large dipoles more than r²SCAN's do, so it probably exaggerates differences between layers. The slab's free faces can set its gap. The melt's height is fixed by an assumed volume for each oxide, which the added thickness mostly repeats.", "note": "This is one small glass. Its step scatters from glass to glass by 0.6 to 1.2 V, depending on the layer, so only the mean of many is a prediction. A state's shares are as the DFT code divides it among the atoms, and another division would give other shares.", "zero_of_the_shifts": "The blank only adds HfO₂ to HfO₂, which should shift nothing, yet its vacuum step lies 0.26 ± 0.05 V from that of the stack with no layer, for an unknown cause. So the zero of these shifts is unsure by about that much, and those from the blank were mostly more negative than the measured ones. This layer's mean shift is negative from the blank and positive from the stack with no layer, so the calculation doesn't show which way it moves a threshold.", "threshold_shift_of_all_cells_V": {"mean": -0.132, "standard_error": 0.067, "cells": 126, "mean_from_the_stack_with_no_layer": 0.133}, "r2SCAN": {"vacuum_step_hafnia_less_silica_eV": -1.559, "slab_gap_eV": 3.181, "highest_filled_state_shares": {"Si": 0.01, "O": 0.95, "Hf": 0.03, "Zr": 0.01, "Nb": 0.0}, "lowest_empty_state_shares": {"Si": 0.02, "O": 0.32, "Hf": 0.01, "Zr": 0.02, "Nb": 0.64}, "threshold_shift_V": 0.938, "largest_force_left_eV_per_angstrom": 0.1, "dopants": {"Nb": {"effective_coordination_number": 4.79, "oxygen_bond_angstrom": 1.937, "share_of_its_oxygens_on_Si": 0.52, "share_of_its_oxygens_on_Hf": 0.29}, "Zr": {"effective_coordination_number": 6.03, "oxygen_bond_angstrom": 2.135, "share_of_its_oxygens_on_Si": 0.26, "share_of_its_oxygens_on_Hf": 0.61}}, "Si_O_Si_bridges": 40, "oxygens_on_one_Si": 17, "O_O_bonds": 0}, "structure_from_the_learned_potentials": {"cell_angstrom": [10.5, 10.5, 30.0], "elements": "Si O O Si Si O O O O Si O O O Si O Si O Si O O O O Si O Si Si Si Si O O Si O O O Si Si Si Si O O O O Si O O O Si O O O O O O O O Si O O O O O O O O O Si O Si O Si O Si O O O Hf O O Hf O Hf Hf Hf O O Hf Hf O Hf O O O Hf O Hf O O O O O Hf Hf O O Hf O Hf O O O O O O Hf Hf O O Hf O O O O O Hf O Hf O O O Hf O Hf O O O Hf Hf O O Hf O O O O O Zr O O O Zr Nb O O Nb O O O O Zr O Nb O O O O O O O Zr Nb", "tags": "01111010111010101101110001110011001101001000010100111111110111100010000121221121212121122221121111212221221111211112212212112222221221121211212111111111111111111111111111", "positions_angstrom": [[6.169, 8.598, 8.736], [10.355, 10.481, 11.763], [9.813, 3.177, 9.972], [8.749, 0.001, 11.36], [8.015, 5.398, 16.235], [3.147, 6.063, 6.976], [0.266, 2.81, 12.35], [7.966, 6.501, 6.233], [5.436, 8.115, 10.135], [6.029, 7.015, 11.18], [2.167, 2.337, 16.859], [3.481, 0.656, 8.396], [6.012, 7.523, 12.787], [1.668, 5.991, 7.667], [3.922, 5.211, 13.508], [1.436, 3.488, 6.367], [1.724, 8.074, 18.586], [3.024, 1.105, 16.324], [7.749, 8.847, 8.927], [3.008, 1.027, 14.694], [5.026, 1.18, 10.422], [1.712, 7.534, 11.789], [9.06, 3.06, 6.713], [9.16, 4.525, 7.357], [2.323, 1.757, 8.584], [10.194, 3.958, 11.327], [7.903, 4.262, 13.293], [1.116, 6.616, 10.581], [2.502, 4.258, 5.354], [5.231, 5.897, 5.576], [8.608, 7.689, 9.842], [8.932, 4.68, 12.1], [0.892, 1.212, 9.105], [1.892, 6.64, 9.146], [4.879, 4.572, 12.388], [2.824, 10.47, 13.493], [6.396, 6.218, 6.72], [3.696, 5.353, 15.11], [6.425, 4.864, 7.658], [9.197, 1.808, 7.746], [0.215, 3.321, 14.909], [5.918, 7.503, 7.576], [6.14, 3.351, 7.08], [2.119, 2.193, 7.031], [5.834, 2.175, 8.15], [2.842, 2.562, 9.922], [3.899, 4.96, 6.004], [5.094, 5.678, 11.21], [10.445, 3.09, 5.773], [4.702, 3.563, 6.331], [2.194, 5.733, 15.524], [9.817, 8.357, 13.839], [0.803, 5.088, 11.007], [7.75, 0.605, 12.457], [6.838, 1.959, 15.528], [3.753, 1.909, 11.131], [6.375, 4.176, 12.871], [8.763, 0.792, 9.972], [7.493, 2.953, 6.198], [4.198, 3.183, 11.98], [7.514, 6.696, 10.607], [10.19, 7.478, 10.587], [1.392, 9.747, 13.684], [9.209, 6.753, 8.564], [0.376, 6.528, 6.746], [5.028, 0.92, 8.815], [8.58, 8.884, 11.264], [9.854, 1.72, 9.229], [5.696, 10.062, 8.315], [9.309, 6.097, 7.116], [1.32, 4.409, 7.727], [10.091, 2.431, 13.767], [7.477, 10.168, 22.828], [4.339, 8.632, 18.792], [2.223, 2.433, 24.594], [5.727, 3.804, 23.118], [9.166, 3.662, 21.074], [1.049, 0.789, 19.493], [3.979, 6.388, 24.221], [2.28, 8.921, 20.909], [2.227, 3.803, 23.121], [5.812, 10.017, 19.512], [9.226, 9.055, 23.121], [3.97, 0.536, 19.506], [5.729, 5.243, 24.644], [7.458, 2.662, 20.405], [0.46, 7.564, 20.272], [7.475, 7.643, 22.637], [0.479, 6.39, 24.221], [0.474, 7.642, 22.636], [9.226, 7.684, 24.594], [5.763, 8.655, 21.0], [0.3, 2.976, 16.847], [5.728, 10.493, 24.644], [2.563, 4.632, 19.247], [4.358, 4.113, 15.885], [9.817, 2.734, 18.71], [9.884, 9.162, 20.216], [2.224, 7.683, 24.596], [0.694, 4.399, 20.069], [2.226, 9.054, 23.122], [7.478, 6.389, 24.22], [3.971, 7.642, 22.638], [8.998, 1.211, 20.546], [0.477, 1.14, 24.219], [0.477, 10.167, 22.83], [0.331, 2.454, 20.552], [9.211, 6.498, 20.588], [6.019, 8.397, 16.34], [6.524, 5.233, 16.947], [0.473, 2.391, 22.634], [5.726, 3.603, 21.084], [4.144, 3.409, 18.798], [7.942, 8.613, 17.138], [7.189, 6.622, 20.486], [9.227, 10.493, 24.644], [3.97, 2.391, 22.635], [9.484, 4.87, 19.112], [0.478, 4.919, 22.831], [2.227, 10.492, 24.645], [2.444, 3.064, 20.835], [5.724, 2.434, 24.59], [5.197, 6.21, 19.827], [3.864, 7.528, 20.532], [2.23, 5.241, 24.646], [3.977, 1.14, 24.219], [9.224, 2.434, 24.59], [3.977, 4.918, 22.831], [5.724, 7.684, 24.592], [9.227, 3.805, 23.118], [10.258, 0.997, 16.861], [7.478, 1.141, 24.217], [3.976, 10.167, 22.831], [6.758, 2.456, 18.536], [4.574, 6.75, 15.458], [5.726, 9.055, 23.12], [4.322, 2.285, 20.501], [7.472, 2.394, 22.634], [6.059, 1.05, 20.74], [2.414, 9.918, 18.914], [9.228, 5.243, 24.644], [9.071, 4.447, 17.02], [7.478, 4.92, 22.828], [1.26, 4.628, 17.679], [7.52, 10.211, 18.47], [5.546, 2.926, 17.052], [6.234, 9.976, 14.263], [7.024, 7.602, 18.725], [8.458, 2.76, 13.654], [5.272, 6.806, 17.621], [5.354, 8.349, 14.371], [3.322, 6.187, 17.91], [3.818, 9.162, 13.747], [1.475, 6.675, 17.123], [8.484, 6.918, 16.35], [4.542, 1.21, 16.85], [3.059, 0.773, 12.098], [9.835, 9.162, 17.51], [0.069, 9.809, 15.64], [7.526, 4.851, 19.641], [0.147, 8.691, 12.327], [2.274, 10.243, 16.885], [8.396, 9.9, 15.56], [9.83, 0.898, 14.243], [0.981, 7.975, 15.961], [7.985, 5.12, 14.636], [2.372, 6.214, 20.527], [10.429, 6.561, 18.418], [9.553, 0.282, 18.83], [7.681, 0.774, 14.422]]}, "structure_after_r2SCAN": {"cell_angstrom": [10.5, 10.5, 30.0], "elements": "Si O O Si Si O O O O Si O O O Si O Si O Si O O O O Si O Si Si Si Si O O Si O O O Si Si Si Si O O O O Si O O O Si O O O O O O O O Si O O O O O O O O O Si O Si O Si O Si O O O Hf O O Hf O Hf Hf Hf O O Hf Hf O Hf O O O Hf O Hf O O O O O Hf Hf O O Hf O Hf O O O O O O Hf Hf O O Hf O O O O O Hf O Hf O O O Hf O Hf O O O Hf Hf O O Hf O O O O O Zr O O O Zr Nb O O Nb O O O O Zr O Nb O O O O O O O Zr Nb", "tags": "01111010111010101101110001110011001101001000010100111111110111100010000121221121212121122221121111212221221111211112212212112222221221121211212111111111111111111111111111", "positions_angstrom": [[6.169, 8.598, 8.736], [10.466, 10.488, 11.705], [9.845, 3.195, 9.922], [8.86, 0.005, 11.344], [8.392, 5.429, 16.131], [3.147, 6.063, 6.976], [0.446, 2.795, 12.23], [7.966, 6.501, 6.233], [5.462, 8.124, 10.145], [6.095, 7.034, 11.172], [2.557, 2.433, 16.841], [3.481, 0.656, 8.396], [6.123, 7.58, 12.757], [1.668, 5.991, 7.667], [4.164, 5.236, 13.472], [1.436, 3.488, 6.367], [2.163, 8.173, 18.487], [3.37, 1.205, 16.221], [7.749, 8.847, 8.927], [3.109, 1.124, 14.607], [5.071, 1.189, 10.408], [1.805, 7.534, 11.754], [9.06, 3.06, 6.713], [9.16, 4.525, 7.357], [2.323, 1.757, 8.584], [10.329, 3.949, 11.254], [8.095, 4.264, 13.221], [1.173, 6.605, 10.585], [2.502, 4.258, 5.354], [5.231, 5.897, 5.576], [8.645, 7.7, 9.838], [9.096, 4.701, 12.024], [0.892, 1.212, 9.105], [1.892, 6.64, 9.146], [5.062, 4.557, 12.339], [2.98, 10.515, 13.442], [6.396, 6.218, 6.72], [4.008, 5.408, 15.066], [6.425, 4.864, 7.658], [9.197, 1.808, 7.746], [0.545, 3.32, 14.79], [5.918, 7.503, 7.576], [6.14, 3.351, 7.08], [2.119, 2.193, 7.031], [5.834, 2.175, 8.15], [2.876, 2.587, 9.896], [3.899, 4.96, 6.004], [5.22, 5.667, 11.166], [10.445, 3.09, 5.773], [4.702, 3.563, 6.331], [2.492, 5.746, 15.464], [9.982, 8.357, 13.81], [0.952, 5.06, 10.968], [7.912, 0.637, 12.462], [7.251, 2.047, 15.554], [3.811, 1.949, 11.095], [6.563, 4.144, 12.802], [8.778, 0.792, 9.963], [7.493, 2.953, 6.198], [4.318, 3.203, 11.937], [7.576, 6.711, 10.62], [10.23, 7.423, 10.604], [1.571, 9.75, 13.591], [9.209, 6.753, 8.564], [0.376, 6.528, 6.746], [5.028, 0.92, 8.815], [8.674, 8.896, 11.24], [9.854, 1.72, 9.229], [5.696, 10.062, 8.315], [9.309, 6.097, 7.116], [1.32, 4.409, 7.727], [10.34, 2.454, 13.679], [8.05, 10.223, 22.703], [4.835, 8.698, 18.72], [2.796, 2.487, 24.469], [6.3, 3.859, 22.993], [9.704, 3.697, 20.958], [1.554, 0.81, 19.391], [4.552, 6.442, 24.096], [2.833, 8.978, 20.801], [2.8, 3.857, 22.996], [6.32, 10.136, 19.472], [9.799, 9.109, 22.996], [4.514, 0.666, 19.333], [6.303, 5.297, 24.52], [8.003, 2.668, 20.309], [0.978, 7.593, 20.19], [8.049, 7.697, 22.512], [1.052, 6.444, 24.096], [1.047, 7.696, 22.512], [9.8, 7.738, 24.469], [6.293, 8.689, 20.882], [0.681, 3.023, 16.735], [6.302, 10.547, 24.519], [3.007, 4.712, 19.109], [4.719, 4.196, 15.831], [10.271, 2.787, 18.62], [10.389, 9.191, 20.199], [2.797, 7.737, 24.471], [1.206, 4.437, 19.994], [2.799, 9.108, 22.997], [8.052, 6.444, 24.095], [4.545, 7.696, 22.513], [9.531, 1.233, 20.443], [1.05, 1.194, 24.094], [1.05, 10.222, 22.706], [0.87, 2.483, 20.435], [9.714, 6.513, 20.486], [6.4, 8.398, 16.283], [6.919, 5.264, 16.877], [1.046, 2.445, 22.51], [6.296, 3.694, 20.968], [4.611, 3.546, 18.661], [8.332, 8.612, 17.06], [7.704, 6.582, 20.366], [9.8, 10.547, 24.519], [4.543, 2.445, 22.51], [10.015, 4.906, 18.989], [1.052, 4.973, 22.706], [2.801, 10.546, 24.52], [2.997, 3.121, 20.703], [6.297, 2.489, 24.465], [5.656, 6.23, 19.689], [4.399, 7.585, 20.446], [2.803, 5.296, 24.521], [4.55, 1.195, 24.094], [9.797, 2.489, 24.465], [4.55, 4.972, 22.706], [6.298, 7.738, 24.467], [9.8, 3.859, 22.994], [10.708, 1.014, 16.776], [8.051, 1.195, 24.092], [4.549, 10.221, 22.706], [7.001, 2.36, 18.568], [4.864, 6.818, 15.401], [6.299, 9.109, 22.995], [4.896, 2.399, 20.344], [8.046, 2.448, 22.509], [6.553, 1.078, 20.779], [2.969, 9.976, 18.816], [9.801, 5.297, 24.519], [9.465, 4.479, 16.893], [8.051, 4.974, 22.704], [1.581, 4.702, 17.612], [8.013, 10.209, 18.432], [5.929, 3.012, 16.99], [6.497, 10.043, 14.295], [7.52, 7.544, 18.616], [8.706, 2.788, 13.595], [5.68, 6.831, 17.54], [5.582, 8.439, 14.354], [3.702, 6.259, 17.787], [4.05, 9.29, 13.756], [1.851, 6.776, 17.018], [8.895, 6.939, 16.211], [4.923, 1.342, 16.592], [3.13, 0.806, 12.041], [10.225, 9.152, 17.402], [0.377, 9.861, 15.541], [8.049, 4.841, 19.486], [0.252, 8.684, 12.274], [2.762, 10.31, 16.832], [8.721, 9.953, 15.528], [10.082, 0.932, 14.175], [1.428, 8.084, 15.852], [8.212, 5.142, 14.546], [2.867, 6.292, 20.404], [10.853, 6.669, 18.329], [10.074, 0.229, 18.774], [7.968, 0.819, 14.413]]}, "run_times": ["melt and quench of 2 cells with the learned potential PET-MAD, 64 runs (170 atoms): 2,002 to 7,638 s each on 4 vCPUs (AMD EPYC, Intel Xeon).", "r²SCAN relaxation, 128 runs (170 atoms): 120 to 1,322 s each on 16 vCPUs (AMD EPYC, Intel Xeon).", "HSE06 single point, 4 runs (170 atoms): 693 to 792 s each on 16 vCPUs (AMD EPYC)."]}